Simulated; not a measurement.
{"formula": "AuAsF6", "space_group": "F-43m", "property": "spin–orbit splittings at the band edges", "method": {"name": "r²SCAN with spin–orbit coupling", "program": "dft", "known_error": "In our tests on 11 semiconductors with no atom heavier than tellurium, r²SCAN's split-off energies were typically 5% under the measured ones (in Carrier and Wei, arXiv:cond-mat/0403409), while its gaps are usually too narrow, and its spin splittings have had only one test against measurement (Sakano et al., arXiv:1205.3005)."}, "notes": ["The bands, and so the gap, were made self-consistent with spin–orbit coupling, with no atom moved.", "Coordinates of k are in the reciprocal axes of the conventional cell.", "The remaining notes are on the crystal's structure and ground state.", "In our tests on compounds of Rh, Ir, Pd, Pt or Au with oxygen or a halogen, the gap in r²SCAN was typically 30 to 50% narrower than HSE06's, which may itself be too wide.", "With spin–orbit coupling a gap in r²SCAN is usually too narrow, so it needn't be nearer the real one than the gap without."], "structure": {"cell": {"a": 7.82}, "sites": [["Au", "4a", 0, 0, 0], ["As", "4c", 0.25, 0.25, 0.25], ["F", "24g", 0.0271, 0.25, 0.25]], "relaxed_in": "r²SCAN", "starting_structure": "a calculated one from the Open Quantum Materials Database"}, "values": {"r²SCAN_gap_without_the_coupling_eV": 1.54, "r²SCAN_gap_with_the_coupling_eV": 0.99, "valence_top_at": "near k = (1, 0.04, 0)", "conduction_bottom_at": "Γ", "valence_spin_splitting_meV": 3, "valence_spin_splitting_coefficient_α_eV_Å": "under 0.05", "conduction_spin_splitting_meV": 0, "conduction_spin_splitting_coefficient_α_eV_Å": "under 0.05"}, "ground_state": {"method": "r²SCAN", "program": "dft", "energy_above_hull_meV_per_atom": 83, "magnetic_order": "none"}, "notes_on_the_results": {"notes": ["Without the coupling, neither edge is a threefold level that lies clear of the other bands, so no split-off energy is given.", "Spins at the valence edge: the band's two branches lie 2.8 meV apart. The edge lies 0.033 Å⁻¹ from X, where time reversal makes them meet, and under 1 meV higher than the band there. Near X they have no splitting that is linear in k, or one with a coefficient under 0.05 eV Å. The fit gives about 0.042, which is too small to be resolved here.", "Spins at the conduction edge: the band's two branches lie within 1 meV of each other. Near Γ they have no splitting that is linear in k, or one with a coefficient under 0.05 eV Å."]}, "run_times": {"this_property": ["r²SCAN+SOC single point with band energies (8 atoms, 4×4×4 k-mesh, with a search for the band edges over many further k-points): 9 s on 16 vCPUs (AMD EPYC)."]}}